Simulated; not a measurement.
{"formula": "Ta3Zn2N", "space_group": "P4_132", "property": "orbital make-up of the electronic states", "method": {"name": "r²SCAN, with Löwdin's projections of the states", "program": "our DFT code", "known_error": "In our tests on 61 crystals, our DFT code and VASP agreed within 0.05 eV on a centre and 1 point on a share nine times in ten, but another choice of orbitals often changes a share by 10 to 60% of itself, and typically moves a centre by 0.1 eV, or by 0.3 for an early metal's d and 0.7 for a metal's p."}, "notes": ["Our DFT code projects the states on free atoms' orbitals, made orthogonal by Löwdin's method, and our own script averages over energy, so counts and shares are approximate.", "A shell's centre is the mean energy of the middle 80% of its filled states, over all its element's atoms, and its marks are the means around their 10% and 90% points. Its count includes its share of the bonds, so a formally empty shell has one too.", "What a shell has below the lowest energy that is counted, as in the 2s bands of N, O and F, is left out, so its count can be short.", "In our tests against measurement (in arXiv:1505.05245 and arXiv:2007.11150), r²SCAN put the d states of Zn and Cd 1.6 to 3.2 eV too high.", "Energies are from the Fermi level, and states are counted down to −12 eV, or −17 for Zn 3d. A shell may have gaps between its marks, so its centre is a mean and needn't be a level. Weight in a distant band can pull a mark far out, and the centre too.", "Densities of states are of both spins, and are converged to about 5%, except beside narrow peaks and in dips. Those at the Fermi level are averaged over about 0.1 eV, so beside a steep edge they take in its tail.", "The rest of the states lies in shells that aren't named, such as most elements' outer s, or in no orbital, as between the atoms. Most metals' empty p shells aren't projected on, so their neighbours' counts and shares take in part of that weight.", "These states are calculated without spin–orbit coupling, which would split Ta 5d."], "structure": {"cell": {"a": 6.949}, "sites": [["Ta", "12d", 0.125, 0.2068, 0.4568], ["Zn", "8c", 0.0713, 0.0713, 0.0713], ["N", "4a", 0.375, 0.375, 0.375]], "relaxed_in": "r²SCAN", "starting_structure": "a calculated one from the Alexandria database"}, "values": {"filled_shells": {"Ta 5d": {"electrons_per_atom": 4.1, "centre_eV": -2.7, "lower_mark_eV": -6.9, "upper_mark_eV": -0.7}, "Zn 3d": {"electrons_per_atom": 9.9, "centre_eV": -7.5, "lower_mark_eV": -7.9, "upper_mark_eV": -6.9}, "N 2p": {"electrons_per_atom": 4.1, "centre_eV": -6.17, "lower_mark_eV": -8.0, "upper_mark_eV": -3.8}}, "states_at_the_fermi_level_per_eV_per_atom": 0.16, "mean_states_per_eV_per_atom_in_ranges_from_the_fermi_level": {"−1.5 to 0 eV": 0.53, "−0.3 to 0 eV": 0.2, "0 to 0.3 eV": 0.21, "0 to 1.5 eV": 0.33}, "shares_at_the_fermi_level_percent": {"Ta 5d": 81, "N 2p": 4, "Zn 3d": 2, "the rest": 13}, "states_at_the_fermi_level_per_eV_per_atom_of_its_element": {"Ta 5d": 0.26, "Zn 3d": 0.01, "N 2p": 0.036}}, "ground_state": {"method": "r²SCAN", "program": "our DFT code", "energy_above_hull_meV_per_atom": 14, "magnetic_order": "none"}, "notes_on_the_results": {"notes": ["Within 1.5 eV of the Fermi level the density of states, per eV and atom and averaged over about 0.1 eV, is highest (0.76) at −1.40 eV. Within 1.5 eV of the Fermi level it is lowest (0.14) at −0.05 eV."]}, "run_times": {"this_property": ["Our DFT code, r²SCAN single point with density of states (24 atoms, 5×5×5 k-mesh, 10×10×10 k-mesh for the density of states): 57 s on 16 vCPUs (AMD EPYC)."]}}